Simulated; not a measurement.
{"formula": "PdGaSb", "space_group": "F-43m", "property": "plasma frequency and Fermi velocity", "method": {"name": "r²SCAN", "program": "The DFT code and BoltzTraP2 26.3.1", "known_error": "In our tests on 28 metals, its plasma frequencies missed the measured ones by 13% in the median and were mostly too high, most of all in the magnets Fe and FeSn, at 1.7 and 2.6 times the measured."}, "notes": ["BoltzTraP2 interpolated the bands from 120 irreducible k-points. The sums over the Fermi surface are at 300 K, without spin–orbit coupling. The plasma frequency is Drude's, unscreened. All electrons are taken to have one mean free path λ, which isn't calculated. Correlations that make electrons heavier are left out."], "structure": {"cell": {"a": 6.258}, "sites": [["Pd", "4a", 0, 0, 0], ["Ga", "4c", 0.25, 0.25, 0.25], ["Sb", "4d", 0.75, 0.75, 0.75]], "relaxed_in": "r²SCAN", "starting_structure": "a calculated one from the Alexandria database"}, "values": {"plasma_frequency_eV": 6.27, "rms_fermi_velocity_1e5_m_per_s": 9.77, "resistivity_times_mean_free_path_1e-16_ohm_m2": 12.5}, "ground_state": {"method": "r²SCAN", "program": "dft", "energy_above_hull_meV_per_atom": 117, "magnetic_order": "none"}, "notes_on_the_results": {"notes": ["On their own k-mesh, these sums have 0.32 states per eV and atom at the Fermi level."]}, "run_times": {"this_property": ["r²SCAN single point with band energies, 3 runs (3 atoms, 9×9×9 k-mesh): from 6 s (bands at 56 k-points) to 14 s (bands at 320 k-points) on 4 vCPUs, summing to 27 s.", "BoltzTraP2, band interpolation and Boltzmann transport, 2 runs (3 atoms, 3 bands): 8 s (56 irreducible k-points) and 8 s (120 irreducible k-points) on 4 vCPUs (AMD EPYC).", "Together these used 2.9 vCPU-minutes."]}}